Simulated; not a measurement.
{"formula": "Cu2MgSiSe3S", "space_group": "Cm", "property": "Seebeck coefficient against doping and temperature", "of": {"carriers": "holes"}, "method": {"name": "Boltzmann equation at a constant relaxation time, on r²SCAN's bands with spin–orbit coupling", "program": "The DFT code and BoltzTraP2 26.3.1"}, "notes": ["BoltzTraP2 interpolated the bands from 382 k-points that symmetry leaves distinct, and misses further points near the edges by about 2 meV.", "Each mass is that of one parabolic band with as many holes and the same conductivity or Seebeck coefficient.", "The values without an axis are for grains of all orientations side by side. In so low a symmetry the axes are the conductivity's principal ones, which are found anew at each doping and temperature.", "While one sign of carrier conducts, the coefficient depends on how the relaxation time changes with energy, and not on its length. The second set of values has scattering in proportion to the density of states, which in doped crystals missed measurements by more, nearly always falling short, and sometimes had the wrong sign.", "Doping only moves the Fermi level in the static crystal's bands, which is crude at 10²¹ per cm³. Phonon drag and polarons are left out, and whether the crystal can be so doped or so heated isn't calculated.", "The remaining notes are on the crystal's structure and ground state.", "r²SCAN puts Cu's and Ag's filled d levels too high, so such a compound's gap is typically 0.6 to 1.1 eV too narrow, and can close."], "caution": "Some of these results are doubtful; see the notes after them.", "values": {"net_doping_per_cm3": [1e+18, 1e+19, 1e+20, 1e+21], "seebeck_coefficient_microvolt_per_K": {"300 K": [567, 372, 195, 92], "600 K": [709, 512, 320, 165], "900 K": [785, 587, 391, 210]}, "seebeck_coefficient_with_scattering_by_density_of_states_microvolt_per_K": {"300 K": [458, 268, 112, 10], "600 K": [590, 393, 205, 60], "900 K": [644, 473, 279, 112]}, "seebeck_coefficient_by_axis_microvolt_per_K": {"best conducting": {"300 K": [564, 369, 194, 98], "600 K": [713, 515, 325, 170], "900 K": [787, 590, 394, 212]}, "second": {"300 K": [556, 361, 206, 95], "600 K": [721, 523, 331, 172], "900 K": [795, 598, 402, 219]}, "third": {"300 K": [583, 387, 184, 79], "600 K": [690, 492, 301, 146], "900 K": [765, 568, 372, 194]}}, "conductivity_over_relaxation_time_1e18_per_ohm_m_s": {"300 K": [0.026, 0.26, 2.5, 21], "600 K": [0.022, 0.22, 2.1, 18], "900 K": [0.018, 0.18, 1.7, 16]}, "conductivity_over_relaxation_time_by_axis_1e18_per_ohm_m_s": {"best conducting": {"300 K": [0.031, 0.31, 2.9, 25], "600 K": [0.026, 0.26, 2.5, 22], "900 K": [0.021, 0.21, 2.1, 19]}, "second": {"300 K": [0.024, 0.24, 2.4, 22], "600 K": [0.022, 0.22, 2.1, 19], "900 K": [0.019, 0.19, 1.8, 17]}, "third": {"300 K": [0.024, 0.24, 2.2, 16], "600 K": [0.018, 0.17, 1.7, 13], "900 K": [0.013, 0.13, 1.3, 11]}}, "undoped_seebeck_coefficient_microvolt_per_K": {"900 K": -571}, "undoped_seebeck_coefficient_with_scattering_by_density_of_states_microvolt_per_K": {"900 K": -784}, "undoped_seebeck_coefficient_by_axis_microvolt_per_K": {"best conducting": {"900 K": -535}, "second": {"900 K": -556}, "third": {"900 K": -630}}, "undoped_conductivity_over_relaxation_time_1e18_per_ohm_m_s": {"900 K": 0.00096}, "undoped_conductivity_over_relaxation_time_by_axis_1e18_per_ohm_m_s": {"best conducting": {"900 K": 0.001}, "second": {"900 K": 0.00097}, "third": {"900 K": 0.0009}}, "undoped_carriers_of_each_sign_per_cm3": {"900 K": 7700000000000000.0}, "fermi_level_below_the_valence_band_top_eV": {"300 K": [-0.09, -0.03, 0.04, 0.16], "600 K": [-0.27, -0.15, -0.02, 0.13], "900 K": [-0.48, -0.3, -0.12, 0.08]}, "conductivity_mass_in_electron_masses": {"300 K": [1.1, 1.1, 1.1, 1.3], "600 K": [1.3, 1.3, 1.3, 1.5], "900 K": [1.6, 1.6, 1.6, 1.8]}, "seebeck_mass_in_electron_masses": {"300 K": [1.8, 1.8, 2.0, 3.2], "600 K": [2.7, 2.7, 2.8, 3.5], "900 K": [3.2, 3.2, 3.2, 3.5]}, "highest_power_factor_over_relaxation_time_1e10_W_per_m_K2_s": {"300 K": 18, "600 K": 50, "900 K": 70}, "doping_at_that_power_factor_per_cm3": {"300 K": 1e+21, "600 K": 1e+21, "900 K": 1e+21}, "seebeck_coefficient_at_that_power_factor_microvolt_per_K": {"300 K": 92, "600 K": 165, "900 K": 210}, "with_a_coefficient_of_at_least_100_microvolt_per_K": {"highest_power_factor_over_relaxation_time_1e10_W_per_m_K2_s": {"300 K": 16}, "doping_at_that_power_factor_per_cm3": {"300 K": 7e+20}, "seebeck_coefficient_at_that_power_factor_microvolt_per_K": {"300 K": 100}}, "gap_of_these_bands_eV": 1.44}, "structure": {"cell": {"a": 7.922, "b": 7.937, "c": 6.629, "beta": 126.18}, "sites": [["Cu", "4b", 0, 0.2359, 0], ["Mg", "2a", 0.4812, 0, 0.4739], ["Si", "2a", 0.9988, 0, 0.4828], ["Se", "2a", 0.6395, 0, 0.2252], ["Se", "4b", 0.1235, 0.2298, 0.7423], ["S", "2a", 0.0955, 0, 0.2384]], "relaxed_in": "r²SCAN", "starting_structure": "a calculated one from the Open Quantum Materials Database"}, "ground_state": {"method": "r²SCAN", "program": "dft", "energy_above_hull_meV_per_atom": 20, "magnetic_order": "none"}, "notes_on_the_results": {"notes": ["The bands have a gap of 1.44 eV, against a gap of 1.46 eV without spin–orbit coupling.", "Within 0.3 eV of their top, the valence bands have maxima at Γ (one valley), at Γ (one valley, 0.03 eV lower), at the zone-boundary point k = (1, 0, −0.5) (one valley, 0.18 eV lower), at the zone-boundary point k = (0, 1, 0) (one valley, with one spin, 0.20 eV lower) and further off at other points. Here k is in the reciprocal axes of the conventional cell. Valleys with a barrier of under 15 meV between them count as one. Where the coupling parts the spins, a valley that is named for a point may lie beside it.", "At 900 K and light doping, the undoped crystal's own electrons and holes shrink the second set's values, which then hang on the gap.", "The undoped values hang on the gap, and the coefficient above all on the assumption that electrons and holes have the same relaxation time. At 900 K they hold only for a perfect crystal, since a real one's defects can outnumber so few carriers. At 900 K the coefficient can be tens of μV/K off, since the sums count no state over 18 kT from the Fermi level. At 300 and 600 K the gap is too wide for the sums to give them.", "The highest power factor is sought among the dopings of 10¹⁷ to 10²¹ per cm³ that give the coefficient the carriers' own sign, and leave the Fermi level within 0.5 eV of the gap. At 300, 600 and 900 K it is still rising at one of those limits. At 300 K its coefficient is under 100 μV/K in size, so the carriers' own conduction of heat would leave a poor thermoelectric."], "on_the_method": {"known_error": "In our only tests with gaps over 1 eV in r²SCAN, on three oxides and TiCoSb, whose gaps reach 2.2 eV, it fell short of all 14 measured coefficients, typically by a third."}}, "run_times": {"this_property": ["r²SCAN+SOC single point with band energies, 4 runs (8 atoms, 60 k-points): from 12 s (bands at 5 k-points) to 47 s (bands at 256 k-points) on 16 vCPUs (AMD EPYC), summing to 2.0 min.", "BoltzTraP2, band interpolation and Boltzmann transport (8 atoms, 16 bands, 382 irreducible k-points): 32 s on 4 vCPUs (AMD EPYC).", "BoltzTraP2, band interpolation and search for valleys (8 atoms, 16 bands, 382 irreducible k-points): 21 s on 4 vCPUs (AMD EPYC).", "Together these used 36 vCPU-minutes."]}}